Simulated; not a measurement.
{"formula": "C11H10ClNO2S", "space_group": "P-1", "property": "relaxed structure and formation energy", "method": {"name": "r²SCAN+rVV10", "program": "dft", "known_error": "On molecular and organic crystals with hydrogen in our tests, none with a Hubbard U, it put 14 formation energies 0.1 eV per atom below their measured enthalpies, and made volumes 5% too small, on average. Its competing phases and elements may have used any of our builds. Put on one zero, their energies agreed within 0.13 meV per atom in nine of ten, but about one magnetic run in fifty ended in another state."}, "notes": ["The hull is built from a list of measured and predicted phases of these elements, in the same method. Most of those were relaxed by a learned potential and then loosely by DFT, which in a few left the potential's cell as it was.", "The formation energy leaves out zero-point energy, which matters with so much hydrogen.", "The cohesive energy is relative to free atoms, and not to free molecules.", "An organic compound can lie far above the hull and still keep, since its bonds change only over high barriers.", "The groups are judged by their atoms' distances, and leave out bonds to metals.", "A label such as C1 counts that element's sites, in the structure's order.", "The formation energy is relative to graphite, H₂ molecules, O₂ molecules, N₂ molecules, orthorhombic S₈ and Cl₂ molecules.", "Our list of phases has no other structure of this formula, so none was compared.", "In a crystal of molecules, the gap in r²SCAN+rVV10 was typically 35 to 45% narrower than by G₀W₀ in our tests."], "structure": {"cell": {"a": 5.41, "b": 8.121, "c": 13.042, "alpha": 81.32, "beta": 83.46, "gamma": 80.12}, "sites": [["C", "2i", 0.0236, 0.2673, 0.168], ["C", "2i", 0.0057, 0.7417, 0.942], ["C", "2i", 0.044, 0.777, 0.1479], ["C", "2i", 0.178, 0.1553, 0.898], ["C", "2i", 0.1978, 0.1743, 0.0004], ["C", "2i", 0.1884, 0.0898, 0.5906], ["C", "2i", 0.188, 0.5233, 0.6342], ["C", "2i", 0.1935, 0.6931, 0.6671], ["C", "2i", 0.2285, 0.6744, 0.9879], ["C", "2i", 0.2455, 0.6903, 0.0913], ["C", "2i", 0.4213, 0.7687, 0.6167], ["H", "2i", 0.0208, 0.7746, 0.6439], ["H", "2i", 0.0613, 0.7935, 0.2277], ["H", "2i", 0.0368, 0.4636, 0.6788], ["H", "2i", 0.1661, 0.5382, 0.5513], ["H", "2i", 0.3341, 0.0872, 0.8539], ["H", "2i", 0.3685, 0.1232, 0.0377], ["H", "2i", 0.3872, 0.6127, 0.9421], ["H", "2i", 0.4172, 0.6378, 0.1278], ["H", "2i", 0.4289, 0.7758, 0.5323], ["H", "2i", 0.4058, 0.3049, 0.3552], ["O", "2i", 0.2223, 0.228, 0.2072], ["O", "2i", 0.1967, 0.6797, 0.7781], ["N", "2i", 0.0217, 0.1785, 0.5522], ["S", "2i", 0.4323, 0.9763, 0.6508], ["Cl", "2i", 0.4773, 0.3803, 0.6546]], "relaxed_in": "r²SCAN+rVV10", "before_relaxation": {"source": "a measured one from the Crystallography Open Database", "space_group": "P-1", "cell": {"a": 5.665, "b": 8.296, "c": 13.194, "alpha": 83.62, "beta": 85.28, "gamma": 79.97}, "sites": [["C", "2i", 0.007, 0.2537, 0.1745], ["C", "2i", 0.0185, 0.7452, 0.9361], ["C", "2i", 0.0483, 0.7559, 0.1425], ["C", "2i", 0.1602, 0.1773, 0.9019], ["C", "2i", 0.177, 0.1838, 0.0056], ["C", "2i", 0.1866, 0.095, 0.596], ["C", "2i", 0.201, 0.5419, 0.6296], ["C", "2i", 0.2013, 0.7102, 0.6639], ["C", "2i", 0.2289, 0.6787, 0.9812], ["C", "2i", 0.242, 0.6839, 0.0854], ["C", "2i", 0.4174, 0.7826, 0.6191], ["H", "2i", 0.0557, 0.784, 0.6423], ["H", "2i", 0.0586, 0.7595, 0.2122], ["H", "2i", 0.0658, 0.4968, 0.6644], ["H", "2i", 0.1796, 0.5534, 0.5568], ["H", "2i", 0.291, 0.1274, 0.8627], ["H", "2i", 0.3201, 0.1402, 0.0358], ["H", "2i", 0.3613, 0.6307, 0.9421], ["H", "2i", 0.3832, 0.6381, 0.1164], ["H", "2i", 0.4204, 0.7878, 0.5452], ["H", "2i", 0.4389, 0.2906, 0.3592], ["O", "2i", 0.193, 0.2175, 0.2144], ["O", "2i", 0.2031, 0.6998, 0.7734], ["N", "2i", 0.0273, 0.1766, 0.5589], ["S", "2i", 0.4262, 0.9864, 0.6547], ["Cl", "2i", 0.4717, 0.4016, 0.6551]]}}, "values": {"formation_energy_eV_per_atom": -0.156, "energy_above_hull_meV_per_atom": 278, "cohesive_energy_eV_per_atom": 4.89, "band_gap_eV": 3.89, "gap_is_direct": true, "least_direct_gap_eV": 3.89, "density_g_per_cm3": 1.53, "volume_Å3_per_atom": 10.69, "magnetic_order": "none", "covalent_groups_of_non_metals_per_formula_unit": {"C11H10ClNO2S": 1}, "dimensions_of_bonding": 0, "is_polar": false, "nearest_neighbours_Å": {"C–H": 1.08, "C–N": 1.16, "C–O": 1.21, "C–C": 1.39, "C–S": 1.68, "C–Cl": 1.8}, "neighbours": {"C1": "2 O at 1.21 and 1.35 Å and 1 C at 1.48 Å", "C2": "3 C (2 at 1.40 and 1 at 1.48 Å)", "C3, C4, C5, C9 and C10": "1 H at 1.08 to 1.09 Å and 2 C at 1.39 to 1.40 Å (C–C–C 120°)", "C6": "1 N at 1.16 Å and 1 S at 1.68 Å (N–C–S 175°)", "C7": "2 H at 1.09 Å (110° apart), 1 C at 1.51 Å and 1 Cl at 1.80 Å (C–C–Cl 112°)", "C8": "1 H at 1.09 Å, 1 O at 1.44 Å and 2 C at 1.51 Å", "C11": "2 H at 1.09 Å (110° apart), 1 C at 1.51 Å and 1 S at 1.82 Å (C–C–S 114°)", "H1, H2, H3, H4, H5, H6, H7, H8, H9 and H10": "1 C at 1.08 to 1.09 Å", "O1": "1 C at 1.21 Å", "O2": "2 C at 1.35 and 1.44 Å (116° apart)", "N": "1 C at 1.16 Å", "S": "2 C at 1.68 and 1.82 Å (100° apart)", "Cl": "1 C at 1.80 Å"}, "lowest_mixture_of_other_formulas": [{"formula": "C", "share_of_atoms": 0.404}, {"formula": "H2O", "space_group": "R-3", "share_of_atoms": 0.231, "formation_energy_eV_per_atom": -1.067, "structure_is_from": "the Materials Project"}, {"formula": "NH4Cl", "space_group": "P-43m", "share_of_atoms": 0.231, "formation_energy_eV_per_atom": -0.706, "structure_is_from": "the Materials Project"}, {"formula": "CH4", "space_group": "I-43m", "share_of_atoms": 0.096, "formation_energy_eV_per_atom": -0.258, "structure_is_from": "the Materials Project"}, {"formula": "S", "share_of_atoms": 0.038}], "energy_above_that_mixture_meV_per_atom": 278}, "measured": ["Measured at an unlisted temperature: a = 5.665 Å, b = 8.296 Å, c = 13.194 Å, α = 83.62°, β = 85.28° and γ = 79.97° (Modi et al., Organic letters, 2017; COD 1545030). The relaxed volume is 8.2% smaller. In the measured cell, the relaxed fractional coordinates put every atom but H within 0.22 Å of its measured place, and every H within 0.40 Å. A measured place of H is often rough, above all where it was found with X-rays, which hardly see H and put it too near the atom that it is bonded to. One C atom's nearest N in the measured crystal lies at 1.14 Å, and in the relaxed one those two lie 1.16 Å apart. Either the calculation or the measurement may be at fault, since published coordinates are often much less sure than the cell."], "notes_on_the_results": {"notes": ["DFT reaches this structure both by itself and after a learned potential has taken the relaxation's first steps. No distortion of lower symmetry was looked for, except any that an order of spins or orbitals brings, so the crystal may be unstable against one.", "Its volume ends 8% smaller than in the measured structure from which it began. The calculation leaves out thermal and zero-point expansion.", "The strongest bonds, judged by their lengths, form separate C₁₁H₁₀O₂NSCl groups, and the shortest contact between those is H–H at 2.36 Å. Between atoms other than H it is O–S at 2.91 Å.", "No moments survive from a start with parallel spins.", "The band gap is direct, at the zone-boundary point k = (0.5, 0.5, 0). The valence bands are as high at the zone-boundary point k = (0.5, 0, 0), to within 0.01 eV. Here k is in the reciprocal axes of the conventional cell."]}, "run_times": {"relaxation_and_ground_state": ["The learned potential PET-MAD, first guess at the structure, which DFT may not use (52 atoms): 40 s on 4 vCPUs (AMD EPYC).", "r²SCAN+rVV10 single point, 2 runs (52 atoms, spin-polarised): 15 s (18 k-points) and 16 s (16 k-points) on 16 vCPUs (Intel Xeon).", "r²SCAN+rVV10 relaxation, 5 runs (52 atoms): from 7 s (24 k-points, 2 steps) to 37 s (84 k-points, 2 steps) on 16 vCPUs, summing to 2.2 min.", "r²SCAN+rVV10 single point with band energies, 2 runs (52 atoms, 24 k-points): 18 s (bands at 46 k-points) and 21 s (bands at 111 k-points) on 16 vCPUs (Intel Xeon).", "Together these used 57 vCPU-minutes."]}}